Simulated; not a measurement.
{"formula": "Cu2ZnGeTe2S2", "space_group": "C2", "property": "effective masses", "method": {"name": "r²SCAN without spin–orbit coupling or phonons, as the bare bands' conductivity masses, averaged over each edge's carriers at 300 K", "program": "The DFT code and BoltzTraP2 26.3.1"}, "notes": ["A carrier's mass is the harmonic mean over directions.", "The distance to the next band is the least at one k-point, among the states within 0.1 eV of the edge.", "Spin–orbit coupling on its heavy atoms can change the masses markedly.", "The remaining notes are on the crystal's structure and ground state.", "The ground state's two gaps alone don't show whether spin–orbit coupling has inverted the bands.", "r²SCAN puts Cu's and Ag's filled d levels too high, so such a compound's gap is typically 0.6 to 1.1 eV too narrow, and can close."], "caution": "Some of these results are doubtful; see the notes after them.", "structure": {"cell": {"a": 12.555, "b": 5.648, "c": 5.645, "beta": 115.85}, "sites": [["Cu", "4c", 0.2497, 0, 0.3055], ["Zn", "2a", 0, 0.5293, 0], ["Ge", "2b", 0, 0.964, 0.5], ["Te", "4c", 0.1364, 0.2413, 0.8805], ["S", "4c", 0.1242, 0.7493, 0.378]], "relaxed_in": "r²SCAN", "starting_structure": "a calculated one from the Open Quantum Materials Database"}, "values": {"electron_mass_mₑ": 0.19, "electron_masses_by_direction_mₑ": {"at 11° from a": 0.17, "along b": 0.18, "at 11° from the normal to the ab plane": 0.24}, "electron_density_of_states_mass_mₑ": 0.19, "effective_density_of_conduction_states_at_300_K_per_cm3": 2.1e+18, "conduction_bottom_at": "Γ", "distance_to_the_next_conduction_band_eV": 1.26, "hole_mass_mₑ": 0.81, "hole_masses_by_direction_mₑ": {"at 25° from the normal to the ab plane": 0.7, "along b": 0.82, "at 25° from a": 0.95}, "hole_density_of_states_mass_mₑ": 1.5, "effective_density_of_valence_states_at_300_K_per_cm3": 4.7e+19, "valence_top_at": "Γ", "distance_to_the_next_valence_band_eV": 0.01}, "ground_state": {"method": "r²SCAN", "program": "dft", "energy_above_hull_meV_per_atom": 58, "magnetic_order": "none"}, "notes_on_the_results": {"notes": ["The gap of these bands, 0.38 eV, is well under HSE06's with spin–orbit coupling, 0.92, so a light band's mass is probably too light."], "on_the_method": {"known_error": "These bands' gap is far from HSE06's, which our tests don't cover, and a light band's mass can then be off by a factor of two or more."}}, "run_times": {"this_property": ["r²SCAN single point with band energies, 2 runs (8 atoms, 128 k-points): 14 s (bands at 1 k-point) and 22 s (bands at 86 k-points) on 4 vCPUs (AMD EPYC).", "r²SCAN single point with band energies, 4 runs (8 atoms, 128 k-points): from 14 s (bands at 268 k-points) to 18 s (bands at 320 k-points) on 16 vCPUs (AMD EPYC), summing to 63 s.", "BoltzTraP2, band interpolation and Boltzmann transport (8 atoms, 4 bands, 614 irreducible k-points): 7 s on 4 vCPUs (AMD EPYC).", "Together these used 20 vCPU-minutes."]}}